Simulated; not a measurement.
{"formula": "LiNiPO4", "space_group": "Pnma", "property": "relaxed structure and ground state", "method": {"name": "LDA", "program": "dft", "in_general": "The crystal is relaxed with density functional theory in a plane-wave PAW code, using LDA, the local density approximation, with spin. DFT starts from a learned potential's guess (PET-MAD or PET-OMat) where that lies near the starting structure, and from the starting structure too where the guess goes far. A few collinear magnetic orders are tried wherever a moment survives, and the relaxation keeps the starting symmetry unless such an order lowers it. All this is at 0 K, for perfectly ordered crystals, without zero-point energy, spin–orbit coupling, a Hubbard U or long-range dispersion forces.", "caveats": ["Its PAW files were made for PBE, and in tests two programs' LDA formation energies typically differed by 0.01 eV per atom, and by 0.02 in oxides."]}, "structure": {"cell": {"a": 9.792, "b": 5.726, "c": 4.602}, "sites": [["Li", "4a", 0, 0, 0], ["Ni", "4c", 0.2274, 0.25, 0.489], ["P", "4c", 0.406, 0.25, 0.9229], ["O", "4c", 0.0518, 0.25, 0.7025], ["O", "4c", 0.4035, 0.25, 0.2531], ["O", "8d", 0.1678, 0.5377, 0.2784]], "relaxed_in": "LDA", "starting_structure": "a measured one from the Crystallography Open Database", "before_relaxation": {"space_group": "Pnma", "cell": {"a": 10.032, "b": 5.854, "c": 4.677}, "sites": [["Li", "4a", 0, 0, 0], ["Ni", "4c", 0.2244, 0.25, 0.4825], ["P", "4c", 0.4057, 0.25, 0.9167], ["O", "4c", 0.0508, 0.25, 0.6978], ["O", "4c", 0.3992, 0.25, 0.2427], ["O", "8d", 0.1668, 0.5439, 0.2783]]}}, "values": {"volume_Å3_per_atom": 9.22, "density_g_per_cm3": 4.13, "formation_energy_eV_per_atom": -2.116, "band_gap_eV": 0.96, "least_direct_gap_eV": 1.05, "magnetic_order": "antiferromagnetic", "net_spin_moment_μB_per_formula_unit": 0.0, "largest_atomic_spin_moment_μB": 1.45}, "measured": ["Measured at an unlisted temperature: a = 10.032 Å, b = 5.854 Å and c = 4.677 Å (Abrahams and Easson, Acta Crystallographica C, 1993; COD 2001689). The relaxed volume is 6.1% smaller. In the measured cell, the relaxed fractional coordinates put every atom within 0.07 Å of its measured place."], "notes_on_the_results": {"notes": ["Relaxed LiNiPO₄: space group Pnma, 28 atoms in the primitive cell, 9.22 Å³ per atom, 4.13 g/cm³", "Neighbours: Li has 6 O (2 at 2.04, 2 at 2.06 and 2 at 2.09 Å) [LiO₆ octahedron, angles 73 to 107°]. Ni has 6 O at 1.98 to 2.07 Å [NiO₆ octahedron, angles 72 to 111°]. P has 4 O (1 at 1.52, 1 at 1.54 and 2 at 1.56 Å). O1 has 1 P at 1.54 Å, 1 Ni at 1.98 Å and 2 Li at 2.04 Å. O2 has 1 P at 1.52 Å, 1 Ni at 2.04 Å and 2 Li at 2.06 Å. O3 has 1 P at 1.56 Å, 2 Ni at 2.00 and 2.07 Å and 1 Li at 2.09 Å. The shortest Li–Li distance is 2.86 Å, Li–Ni 3.03 Å and Ni–Ni 3.70 Å.", "Formation energy: −2.116 eV per atom, from bcc Li (space group Im-3m), ferromagnetic fcc Ni (space group Fm-3m), black P (space group Cmce; measured enthalpies usually start from red P or else from white P, which lies higher) and O₂ molecules.", "Magnetism: antiferromagnetic, with no net moment. Spins are opposed in all of the Ni–Ni pairs at 3.70 Å and in none at 4.60 Å. The spins form alternating (010) layers, 2.9 Å apart. The moments within atomic spheres, whose radii are about 0.4 of each atom's shortest bond and so grow with it, are Ni ±1.45, O1 ±0.05, O2 ±0.04 μB.", "This is the lowest state found from 14 collinear starts. On the structure relaxed from parallel spins, rougher runs with fewer k-points give the states these energies in meV per Ni, by the share of Ni–Ni pairs that are opposed: this order (all at 3.70 Å, none at 4.60 Å and none at 5.37 Å), −41; half at 3.70 Å, all at 4.60 Å and all at 5.37 Å, −30; half at 3.70 Å, none at 4.60 Å and none at 5.37 Å, −29; half at 3.70 Å, none at 4.60 Å and half at 5.37 Å, −29; parallel, 0. With each relaxed and with the full k-points, this state lies 43 meV per Ni below parallel spins. The list leaves out further states, from −29 up.", "Band gap (LDA): 0.96 eV, indirect, from Γ to the zone-boundary point k = (0, 0.5, 0). The least direct gap is 1.05 eV, at the zone-boundary point k = (0, 0.5, 0.5). Here k is in the reciprocal axes of the conventional cell."]}, "run_times": {"this_calculation": ["The learned potential PET-OMat, first guess at the structure, which DFT may not use (28 atoms): 10 s on 4 vCPUs (AMD EPYC).", "LDA single point, 9 runs (28 atoms): from 8 s (48 k-points, light settings) to 24 s (48 k-points, spin-polarised, light settings) on 4 vCPUs, summing to 2.2 min.", "LDA single point, 11 runs (spin-polarised): from 6 s (56 atoms, 24 k-points, light settings) to 21 s (56 atoms, 32 k-points, light settings) on 16 vCPUs, summing to 2.2 min.", "LDA relaxation, 2 runs (28 atoms, 105 k-points, spin-polarised): 23 s (7 steps) and 27 s (6 steps) on 16 vCPUs (Intel Xeon).", "LDA single point with band energies, 3 runs (28 atoms, 150 k-points, spin-polarised): from 24 s (bands at 7 k-points) to 35 s (bands at 20 k-points) on 16 vCPUs, summing to 90 s.", "Together these used 82 vCPU-minutes."]}}